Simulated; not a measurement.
{"formula": "CuZnSb2", "space_group": "Amm2", "property": "optical response and colour of a metal", "method": {"name": "r²SCAN", "program": "dft", "known_error": "In our tests on 21 metals, its reflectance near 633 nm missed the measured one by 4 percentage points in the median, but by 19 to 28 in copper, TiN and AuAl₂, and in an earlier test by 38 in VN."}, "notes": ["The spectrum is that of independent particles, without local fields or spin–orbit coupling. The free electrons' damping isn't calculated, but taken as 0.1 eV. The transitions between bands are smeared by 0.1 eV, and their lifetimes, which would smooth peaks and dips, are left out.", "r²SCAN puts the filled d bands of Cu too high, so any transitions from them begin too low, in a true metal by some tenths of an eV.", "The lowest plasmon is taken as the first energy at which ε₁ rises through zero with an ε₂ under 2, or under 5 if that zero is sharp. The strongest peak of energy loss can lie far higher. Over 8 eV ε₁ often grazes zero, so the plasmon can be many eV wide, and another zero could have counted. Its energy hasn't been tested against measurement."], "structure": {"cell": {"a": 4.473, "b": 5.117, "c": 7.776}, "sites": [["Cu", "2a", 0, 0, 0], ["Zn", "2b", 0.5, 0, 0.1573], ["Sb", "2a", 0, 0, 0.3568], ["Sb", "2b", 0.5, 0, 0.8122]], "relaxed_in": "r²SCAN", "starting_structure": "a calculated one from the Alexandria database"}, "values": {"unscreened_plasma_energy_of_free_electrons_eV": 6.87, "least_unscreened_plasma_energy_over_polarisations_eV": 2.12, "polarisation_of_plasmon_and_onset": "along b", "lowest_plasmon_eV": 14.51, "interband_onset_eV": null, "reflectance_percent": {"450 nm": 51, "550 nm": 62, "633 nm": 66, "650 nm": 65}, "permittivity_at_633_nm": {"ε1": -5.3, "ε2": 11}, "dip_in_reflectance": {"wavelength_nm": 400, "reflectance_percent": 43}, "interband_ε2": {"0.5 eV": 37, "0.75 eV": 19, "1 eV": 13, "1.25 eV": 12, "1.5 eV": 14, "2 eV": 10, "3 eV": 9.2, "5 eV": 7.7}, "plasmonic_quality_−ε1/ε2_at_633_nm": 0.49, "colour_CIELAB": {"L*": 83, "a*": -1, "b*": 10, "C*": 10}, "sunlight_absorbed_by_an_opaque_piece_percent": 36, "daylight_through_a_10_nm_film_percent": 29, "width_of_hyperbolic_range_eV": 2.15, "absorption_of_a_small_sphere_in_water_um2_per_um3": {"400 to 700 nm": 17, "700 to 1350 nm": 2.5}, "mean_interband_ε2_from_800_to_2500_nm": 17}, "ground_state": {"method": "r²SCAN", "program": "dft", "energy_above_hull_meV_per_atom": 129, "magnetic_order": "none"}, "notes_on_the_results": {"notes": ["A reflectance is a flat surface's at normal incidence, and the colour is that of its mirror reflection in daylight. They and ε are means over polarisations. The film is free-standing, and the sunlight is AM1.5G. The sphere is far smaller than the wavelength, and a value for a range is a mean over photon energy. The dip is the lowest clear local minimum from 390 to 750 nm, and its place is only rough.", "The crystal is so anisotropic that the film is calculated from the whole tensor of ε, and not from its mean. The film's value is the daylight that passes through flat grains which are much wider than the wavelength, averaged over all their orientations, for unpolarised light that falls face on. A single crystal 10 nm thick would pass 23 to 35%, depending on its orientation. A film whose grains are far smaller than its thickness would pass 30%, by Bruggeman's effective medium. We haven't tested either model of the grains against a measured film, and grains of a size between them can give a value outside both.", "The free electrons' plasma energy is 6.87 eV (7.2 along a, 9.2 along b and 2.1 along c). The plasmon is given for light polarised along b, where the crystal conducts best. With the transitions between bands, the lowest plasmon lies at 14.51 eV, where that polarisation's ε₁ rises through zero and ε₂, with the free electrons' part, is 0.48.", "Up to 8 eV, the mean ε₂ of the transitions between bands has a local peak of 22 at 3.6 eV. For light polarised along b, the ε₂ of the transitions between bands is already over 1 at 0.3 eV, the lowest energy that is looked at, so no onset is given. A clear window, in which it stays under 1 just above the plasmon, is looked for only where the plasmon lies under 5 eV.", "At 633 nm, by axis, ε is −11 + 15i along a, −24 + 8.5i along b and 19 + 9.3i along c. Depending on the polarisation, it reflects 66% along a, 88% along b and 42% along c, a contrast of 46 points.", "Between 0.5 and 5 eV, a small sphere of it in water absorbs with its most prominent peak at 2.89 eV, where its cross-section for each volume is 30 μm² per μm³ and ε is −4.9 + 5.1i for the polarisation that absorbs most. By 5 eV that cross-section has risen further, to 67. The sphere's plasmon needs ε₁ near −3.5 and a small ε₂.", "From 0.73 eV to 2.88 eV the crystal is hyperbolic: ε₁ is negative for one polarisation and positive for another, and in both larger in size than ε₂. The loss matters least at 0.95 eV, where ε is −54 + 25i along a, −90 + 28i along b and 10 + 3.1i along c. Its lower end is set by the positive ε₁, and just beyond it ε is 4.5 + 5.0i along c. Its upper end is set by the negative ε₁, and just beyond it ε is −4.9 + 5.1i along b."]}, "run_times": {"this_property": ["r²SCAN single point with independent-particle optics (4 atoms, 672 k-points, 336-point k-mesh for the optics, 58 bands, k·p interpolation between the k-points): 80 s on 4 vCPUs (Intel Xeon)."]}}